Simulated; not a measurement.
{"formula": "Sr3NiRhO6", "space_group": "R-3c", "property": "Bader charges", "method": {"name": "r²SCAN+U (U = 2.4 eV on Ni), with Bader's analysis of the density", "program": "our DFT code", "known_error": "In our tests on over 100 crystals, our DFT code's and VASP's mean charges of an element differed by 0.01 e in the median, and by about 0.3 e at most, in perchlorates, where our DFT code's match a calculation with all the electrons."}, "notes": ["A Bader charge is not an oxidation state: in a salt it's usually smaller, and in an alloy it also counts how the atoms share the space.", "Our own script averages the atoms' charges, and gives any maximum of the density on a bond between two like atoms of a non-metal or metalloid to those atoms.", "The remaining notes are on the crystal's structure and ground state.", "r²SCAN+U can choose the wrong magnetic order, or give one to a crystal that really has none."], "caution": "The crystal's structure or ground state is in some doubt; see the notes after the results.", "structure": {"cell": {"a": 9.593, "c": 11.057}, "sites": [["Sr", "18e", 0.3657, 0, 0.25], ["Ni", "6a", 0, 0, 0.25], ["Rh", "6b", 0, 0, 0], ["O", "36f", 0.0259, 0.174, 0.3863]], "relaxed_in": "r²SCAN+U (U = 2.4 eV on Ni)", "starting_structure": "a calculated one from the Materials Project"}, "values": {"mean_charges_e": {"Sr": 1.59, "Ni": 1.24, "Rh": 1.49, "O": -1.25}, "mean_basin_volumes_Å3": {"Sr": 15.8, "Ni": 10.8, "Rh": 10.4, "O": 13.0}}, "ground_state": {"method": "r²SCAN+U", "program": "our DFT code", "energy_above_hull_meV_per_atom": 3, "magnetic_order": "ferrimagnetic"}, "notes_on_the_results": {"notes": ["The remaining notes are on the crystal's structure and ground state.", "A distortion to a lower symmetry strains the crystal by up to 0.8% and shifts atoms by up to 0.04 Å, which is averaged out in the structure that is given.", "The crystal has moments on Rh, which has no U, and in our tests on such compounds so narrow a gap in r²SCAN+U was typically a seventh of HSE06's.", "The ground state leaves out spin–orbit coupling, which is strong on Rh, and can change or remove the moments, and with them the order and any gap."]}, "run_times": {"this_property": ["Our DFT code, r²SCAN+U single point with Bader charges (44 atoms, 160 k-points, spin-polarised): 3.9 min on 16 vCPUs (AMD EPYC)."]}}